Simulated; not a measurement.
{"step": "Al(CH3CH(CH2)CH3)* → Al* + CH3CH(CH2)CH3*", "abbreviations": {"CH3CH(CH2)CH3": "isobutyl, C4H9"}, "face": "η₂-CuAl(001)", "about": "Part of a network of reactions for the thermal atomic layer deposition of CuAl on itself. The slab was cut from the crystal at rev-vdW-DF2's lattice (a = 12.064, b = 4.085, c = 6.914 Å), and is 11.3 Å thick, with its lowest 70% of atoms held and Al and Cu outermost. That cell is monoclinic, with β = 124.9°. In rev-vdW-DF2 it had the lowest surface energy of 43 endings of 6 low-index faces that aren't polar, each in its smallest cell, at chemical potentials midway between those of the film's equilibria with its two neighbouring solids. In rev-vdW-DF2's tests of this slab with Cl, CO and an adatom, a finer k-mesh than the energies' moved an energy of adsorption by up to 0.02 eV (1.6%), a wider cell (where the site was the same) by 0.01 eV (1.1%), and more held layers by 0.05 eV (3.6%), where the percentages are of those energies' mean size. The film is taken to be this form of the crystal, though it may grow in another, or be amorphous.", "method": "Plane-wave PAW DFT in our DFT code. rev-vdW-DF2 made the structures and vibrations, from starts that learned potentials proposed, and r²SCAN+rVV10, optB88-vdW and RPBE are single points on those structures. optB88-vdW is close kin to rev-vdW-DF2, so their agreement shows little, and RPBE has no dispersion, so it binds large fragments too weakly. A star marks what is adsorbed. Each fragment is alone in its cell on a clean face, where a film that grows is crowded and rough. Energies are electronic, with no zero-point energy unless they say so. The slab is Al60Cu55, with its lowest 80 atoms held, in a cell of 1.23 nm² by 30 Å, with a dipole correction. Its k-mesh is 2×2 shifted for structures and 3×3 shifted for energies, which are extrapolated from a Gaussian smearing of 0.2 eV. Each energy had a search for lower electronic states. rev-vdW-DF2's also tested for a magnet, and the other methods have spin only where it found one. Wavenumbers are with the slab held still, so by the reduced mass the stretch of a bond to one of its atoms is too low, by up to about half where that atom is much the lighter. Reactants and products are each at their lowest found, and apart, from runs that aren't among those timed here. Atoms count as bonded within 1.22 times the sum of their covalent radii plus 0.1 Å, and hollows of different stacking aren't told apart.", "search": "The learned potential PET-MAD began 18 scans and 40 guesses with the bonds half made, and refined the lowest, which it also tried at 24 other places. Another learned potential climbed from 32 copies of the lowest tops. DFT tried 2 of the lowest paths, and a lower one may exist. Moves between sites and conformers are taken to be faster than the step. One calculator jumped between all these structures, which is the likely cause of any warning on its trajectory's energy.", "known_errors": ["Against 15 barriers of small molecules on Ru, Rh, Ir and NiAl, derived from measurements (three are those of functionals that match molecular beams, one of them RPBE), the mean absolute error was 0.41 eV (46% of the mean size) in rev-vdW-DF2, 0.50 (55%) in r²SCAN+rVV10, 0.35 (39%) in optB88-vdW and 0.16 (18%) in RPBE. On average rev-vdW-DF2 put the 7 from the gas 0.56 eV (77%) too low, the 5 splittings on the surface 0.29 eV (31%) too low and the 3 recombinations 0.28 eV (22%) too high. In rev-vdW-DF2, 29 differences between them of over 0.2 eV (0.87 on average) were 58% off, and 86% had the right sign. So rev-vdW-DF2 missed our pass mark (0.2 eV and 25%, with differences under 50% off and 85% right in sign). RPBE met it. Trends between faces are barely tested. No measured case had a halogen, a precursor or a large ligand, or was on Mo or a silicide.", "In all 26 whole reactions that were checked against tabulated enthalpies (of metal halides, carbonyls and RuO₄), all four methods put the way from the gaseous precursor to the film too far uphill, by a mean 1.6 to 1.9 eV a molecule (47% to 57% of the mean size). Their spread doesn't show this error, and how it's shared among the steps is unknown.", "A random 162 steps were searched again on PET-MAD alone, about three times as hard and from another seed. In rev-vdW-DF2 its top was over 0.1 eV lower (about 14% of a typical barrier) in 24, and that much higher in 11. Only 10 of the lower ones were converged saddles that lead to the products, and those were at most 0.5 eV lower.", "As a test of the program alone, VASP made r²SCAN+rVV10 single points on the same structures for 1099 steps of smaller fragments without spin. Its barriers differed from our DFT code's by a mean 0.004 eV (0.6% of their mean size), and by at most 0.03."], "outcome": "The top is a saddle that was converged on DFT's forces, with a negative curvature along its mode. DFT relaxations from its two sides gave the structures before and after it. Those could stop at 0.05 eV/Å, so either may be a shelf and no true minimum.", "top_above_the_reactants_eV": {"rev-vdW-DF2": 0.42, "r²SCAN+rVV10": 0.4, "optB88-vdW": 0.46, "RPBE": 0.62, "range": "0.22 eV, 46% of their mean size (0.06 eV without RPBE)"}, "reaction_energy_eV": {"rev-vdW-DF2": -0.25, "r²SCAN+rVV10": -0.19, "optB88-vdW": -0.28, "RPBE": 0.01, "range": "0.29 eV, 159% of their mean size (0.09 eV without RPBE)", "signs": "too near zero to tell"}, "rates": {"about": "By transition-state theory, at kT/h over the highest in free energy of the top and the two sides, with no tunnelling, diffusion or count of equivalent paths. Where two fragments meet, a constant is per site, and is to be multiplied by both coverages. The adsorbate's atoms vibrate harmonically on a rigid slab, with imaginary modes and those under 50 cm⁻¹ raised to that, which understates the entropy of what is loosely bound.", "°C": [200, 300, 400], "forward": {"rev-vdW-DF2_zero_point_change_to_the_top_eV": -0.03, "rev-vdW-DF2_prefactor_over_the_top_at_300_°C_per_s": "2.2e+12", "log10_rate_constant_per_s": {"rev-vdW-DF2": [8.1, 8.9, 9.4], "r²SCAN+rVV10": [8.4, 9.1, 9.6], "optB88-vdW": [7.7, 8.5, 9.1], "RPBE": [6.0, 7.1, 7.9], "range": [2.4, 2.0, 1.7], "range_without_RPBE": [0.7, 0.6, 0.5]}}, "backward": {"rev-vdW-DF2_zero_point_change_to_the_top_eV": 0.0, "rev-vdW-DF2_prefactor_over_the_top_at_300_°C_per_s": "5.2e+12", "log10_rate_constant_per_s": {"rev-vdW-DF2": [5.6, 6.9, 7.8], "r²SCAN+rVV10": [6.4, 7.6, 8.3], "optB88-vdW": [4.8, 6.2, 7.2], "RPBE": [6.2, 7.4, 8.2], "range": [1.6, 1.4, 1.1], "range_without_RPBE": [1.6, 1.4, 1.1]}}}, "in_rev-vdW-DF2": {"apart": {"Al(CH3CH(CH2)CH3)*": "Al to 3 Al and 2 Cu", "Al*": "Al to 3 Al and 2 Cu", "CH3CH(CH2)CH3*": "C to 1 Al"}, "along_the_path": {"before": {"eV_against_the_top_on_the_structures_mesh": -0.09, "parting_Al1–C2_Å": 2.1, "bonded": "Al to 3 Al and 2 Cu; C to 1 Al"}, "top": {"eV_against_the_top_on_the_structures_mesh": 0.0, "parting_Al1–C2_Å": 2.63, "bonded": "Al to 3 Al and 2 Cu; C to 1 Al"}, "after": {"eV_against_the_top_on_the_structures_mesh": -0.01, "parting_Al1–C2_Å": 3.01, "bonded": "Al to 3 Al and 2 Cu; C to 1 Al"}}, "at_the_top": {"bonds_to_the_slab_Å": {"Al1–Al(s)": [2.57, 2.62, 2.71], "Al1–Cu(s)": [2.7, 2.7], "C2–Al(s)": [2.1]}, "own_bonds_Å": {"C2–C5": 1.54, "C5–C7": 1.53, "C5–C11": 1.53}, "bader_charge_e": -0.49, "bader_charges_e": {"Al1": 0.28, "C2": -0.73, "C5": 0.07, "C7": 0.03, "C11": 0.02}, "work_function_eV": {"clean": 4.09, "with_it": 3.96}, "d_band_centre_of_the_bonded_atoms_when_clean_eV": -3.59, "largest_move_of_a_slab_atom_Å": 0.35, "wavenumbers_cm-1": "16i 39 58 66 131 170 200 217 230 234 265 365 395 512 594 798 895 929 942 969 1031 1130 1152 1180 1272 1306 1345 1361 1377 1427 1433 1445 1450 2718 2862 2917 2929 2934 2978 2993 3000 3004", "structure_Å": "Al1 0.00 0.00 1.44; C2 2.05 -1.43 2.27; H3 2.50 -0.43 2.32; H4 2.91 -2.14 2.26; C5 1.23 -1.74 3.54; H6 0.30 -1.11 3.54; C7 2.02 -1.35 4.79; H8 1.43 -1.54 5.71; H9 2.30 -0.29 4.77; H10 2.94 -1.95 4.85; C11 0.77 -3.20 3.59; H12 0.22 -3.41 4.51; H13 1.65 -3.87 3.55; H14 0.12 -3.44 2.73; Cu(s) 0.06 -0.24 -1.25; Al(s) 1.24 1.84 0.15; Cu(s) -1.05 -2.05 0.02; Al(s) -2.23 0.17 0.07; Al(s) 1.51 -1.94 0.31"}}, "run_times": ["a search for a fragment's poses with the learned potential PET-MAD (129 atoms): 1,316 s on 16 vCPUs (AMD EPYC).", "a search for a step's saddles with the learned potential PET-MAD (129 atoms): 3,103 s on 16 vCPUs (AMD EPYC).", "rev-vdW-DF2 search for a saddle and its ends in our DFT code, with the learned potential PET-MAD choosing the steps, 2 runs (129 atoms): 995 to 3,213 s each on 16 vCPUs (AMD EPYC).", "rev-vdW-DF2 relaxation of a slab in our DFT code (115 atoms): 109 s on 16 vCPUs (Intel Xeon).", "rev-vdW-DF2 single point on a slab in our DFT code, with a search for lower electronic states, 3 runs (115 to 129 atoms): 36 to 599 s each on 16 vCPUs (AMD EPYC).", "r²SCAN+rVV10 single point on a slab in our DFT code, with a search for lower electronic states, 2 runs (115 to 129 atoms): 228 to 617 s each on 16 vCPUs (AMD EPYC, Intel Xeon).", "optB88-vdW single point on a slab in our DFT code, with a search for lower electronic states, 2 runs (115 to 129 atoms): 78 to 135 s each on 16 vCPUs (AMD EPYC, Intel Xeon).", "RPBE single point on a slab in our DFT code, with a search for lower electronic states, 2 runs (115 to 129 atoms): 76 to 85 s each on 16 vCPUs (AMD EPYC).", "searches for saddles and their ends with a learned potential, and not DFT (129 atoms): 36 s on one shared H100.", "rev-vdW-DF2 force constants of an adsorbate by finite differences in our DFT code, 3 runs (129 atoms): 637 to 1,296 s each on 16 vCPUs (AMD EPYC)."]}